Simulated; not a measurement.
{"formula": "Cs3Rb4KCl8", "space_group": "R-3m", "property": "orbital make-up of the electronic states", "method": {"name": "r²SCAN+rVV10, with Löwdin's projections of the states", "program": "our DFT code", "known_error": "In our tests on 61 crystals, our DFT code and VASP agreed within 0.05 eV on a centre and 1 point on a share nine times in ten, but another choice of orbitals often changes a share by 10 to 60% of itself, and typically moves a centre by 0.1 eV, or by 0.3 for an early metal's d and 0.7 for a metal's p."}, "notes": ["Our DFT code projects the states on free atoms' orbitals, made orthogonal by Löwdin's method, and our own script averages over energy, so counts and shares are approximate.", "A shell's centre is the mean energy of the middle 80% of its filled states, over all its element's atoms, and its marks are the means around their 10% and 90% points. Its count includes its share of the bonds, so a formally empty shell has one too.", "Energies are from the valence-band top, and states are counted down to −17 eV. A shell may have gaps between its marks, so its centre is a mean and needn't be a level. Weight in a distant band can pull a mark far out, and the centre too.", "The shares of the highest filled and the lowest empty state are means over any states that are degenerate with them. Those within 0.3 eV can differ, since a flatter band nearby can outweigh that state.", "The empty d shell of Cs isn't projected on, so the other atoms' shares take in part of that weight.", "These states are calculated without spin–orbit coupling, which would split Cs 5p and Rb 4p.", "The remaining notes are on the crystal's structure and ground state.", "The gap of a halide in r²SCAN+rVV10 is typically 25 to 35% too narrow, by our tests."], "caution": "Some of these results are doubtful; see the notes after them.", "structure": {"cell": {"a": 9.415, "c": 23.108}, "sites": [["Cs", "9d", 0.5, 0, 0.5], ["Rb", "3a", 0, 0, 0], ["Rb", "9e", 0.5, 0, 0], ["K", "3b", 0, 0, 0.5], ["Cl", "6c", 0, 0, 0.2558], ["Cl", "18h", 0.1601, 0.8399, 0.5855]], "relaxed_in": "r²SCAN+rVV10", "starting_structure": "a calculated one from the Alexandria database"}, "values": {"filled_shells": {"Cs 5p": {"electrons_per_atom": 6.0, "centre_eV": -5.74, "lower_mark_eV": -5.9, "upper_mark_eV": -5.5}, "Rb 4p": {"electrons_per_atom": 6.0, "centre_eV": -8.18, "lower_mark_eV": -8.6, "upper_mark_eV": -8.0}, "K 3p": {"electrons_per_atom": 6.0, "centre_eV": -11.27, "lower_mark_eV": -11.3, "upper_mark_eV": -11.2}, "Cl 3p": {"electrons_per_atom": 5.8, "centre_eV": -0.33, "lower_mark_eV": -0.7, "upper_mark_eV": -0.1}}, "shares_within_0.3_eV_of_the_valence_band_top_percent": {"Cl 3p": 96, "the rest": 4}, "shares_within_0.3_eV_of_the_conduction_band_bottom_percent": {"Cl 3p": 2, "the rest": 98}, "shares_of_the_highest_filled_state_percent": {"Cl 3p": 97, "the rest": 3}, "shares_of_the_lowest_empty_state_percent": {"the rest": 100}}, "ground_state": {"method": "r²SCAN+rVV10", "program": "our DFT code", "energy_above_hull_meV_per_atom": 29, "magnetic_order": "none"}, "notes_on_the_results": {"notes": ["The highest energy at which Cs 5p holds most of the states is −5.61 eV, and the next band begins 4.65 eV above that. The highest energy at which Rb 4p holds most of the states is −8.01 eV, and the next band begins 2.00 eV above that. The highest energy at which K 3p holds most of the states is −11.21 eV, and the next band begins 2.55 eV above that.", "The rest of the states lies in shells that aren't named, such as most elements' outer s, or in no orbital, as between the atoms. At the conduction-band bottom it is so large that the named shells are a poor description. Most metals' empty p shells aren't projected on, so their neighbours' counts and shares take in part of that weight."]}, "run_times": {"this_property": ["Our DFT code, r²SCAN+rVV10 single point with density of states (16 atoms, 4×4×4 k-mesh, 8×8×8 k-mesh for the density of states): 43 s on 16 vCPUs (Intel Xeon)."]}}